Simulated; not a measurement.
{"molecule": "SiH3(NiPr2)", "what": "How (diisopropylamino)silane (DIPAS) ionises, takes up an electron and breaks into ions, in the gas", "formula": "C6H17NSi", "ligands": {"NiPr2": "diisopropylamido"}, "about": "Each species is calculated as one molecule in vacuum, in its lowest form found. Molecules are chosen to fill series, and some have never been made.", "series": ["The ions of MH3(NiPr2), in the gas", "The ions of Si(NiPr2)X3, in the gas", "The ions of SiH3X, in the gas", "The ions of SiHₙ(NiPr2), in the gas", "Ions by the loss of H from MH3(NiPr2), in the gas", "Ions by the loss of X from Si(NiPr2)X3, in the gas", "Ions by the loss of H from SiH3X, in the gas", "Ions by the loss of H from SiHₙ(NiPr2), in the gas", "Ions by the loss of NiPr2 from MH3(NiPr2), in the gas", "Ions by the loss of NiPr2 from Si(NiPr2)X3, in the gas", "Ions by the loss of X from SiH3X, in the gas", "Ions by the loss of NiPr2 from SiHₙ(NiPr2), in the gas"], "method": {"program": "PySCF 2.15.1, with density fitting. Our own code converges most of its orbitals, by direct minimisation, moves the atoms, and does some of its sums in a faster order.", "structures": "Relaxed in ωB97X-D3(BJ) and def2-TZVP (def2-SVP on C and H past 12 atoms), with core potentials beyond Kr, and with diffuse s and p functions for an anion. Differences of its forces gave the harmonic vibrations. Hirshfeld's charges and spins rest on spherical, spin-restricted Hartree–Fock atoms in their ground configurations, with fractional fillings.", "search": "A neutral's shapes, conformers and spins were searched with the learned potential OrbMol-v2, and then with DFT. Each ion was relaxed in its likely spins, first in def2-SVP, from the neutral's structure, from forms that the potential proposed and, with up to 8 atoms, from stretched and bent ones. NiPr2⁺ also started with a hydrogen moved on to the radical's N, O or S. An ion is given in the lowest form that any start reached, even if its bonds changed. Other isomers weren't searched for, and may lie lower.", "energies": "Differences of single points on those structures, with all electrons and scalar relativity (X2C), in x2c-TZVPPall with diffuse s, p and d functions (on H, x2c-TZVPall with a diffuse s). Each electronic state is the lowest found in ωB97X-D3(BJ), and the other methods start from it. Open shells are unrestricted, and so is a singlet where that was found to lower it. The main method is ωB97M-V, whose VV10 term is added after convergence, and B2GP-PLYP is a double hybrid. Each species has the spin that is lowest in ωB97M-V, unless all three other functionals put another lower. PBE0, and r²SCAN more so, tend to spread a hole or an extra electron too widely, which makes such ions too stable. An anion counts only if it holds its electron, in ωB97M-V and at its own structure, since the energy of one that doesn't depends on the basis.", "CCSD(T)": "On BHandHLYP's determinant of the same state, in x2c-QZVPPall with diffuse s to f functions (on H, x2c-TZVPPall with diffuse s and p). The empty orbitals are cut to the natural ones with fillings over about 10⁻⁴, and MP2 adds the rest. The valence is correlated, with the outer core of groups 1 to 12 and the filled d shell of groups 13 and 14. It isn't extrapolated to a complete basis.", "shared_terms": "Every method's value includes the same spin–orbit shift, from two-component X2C with Boettger's screening, in a split-valence basis, with 30% exact and 70% non-collinear Slater exchange, whose spin part is scaled where a transition metal's spin would otherwise change. In tests that scaling itself lowered a state by up to 0.14 eV (2% of an ionisation energy), and which states had it isn't recorded. The shift can also miss much of a degenerate level's lowering, which matters most in small radicals of heavy metals. Adiabatic values and thresholds are for 0 K, with the same unscaled zero-point energies. Vertical ones have none. An affinity is positive where the anion lies below the neutral.", "neutrals_whose_search_was_refined_in_PBE0-D3(BJ)_in_dft": ["SiH3(NiPr2)", "SiH2(NiPr2)", "SiH3", "NiPr2"]}, "checks_against_measurements": ["On 58 measured vertical ionisation energies of main-group molecules (all closed-shell, and mostly halides, hydrides and organics), ωB97M-V is off by a mean of 0.14 eV (1.3%), which passes the limit of 3% that was set beforehand, as do its trends. It had no case like this one, so this counts as unchecked.", "On 34 measured adiabatic ionisation energies of main-group molecules (mostly small hydrides, halides and alkyls, and none of Ga, In, Sn or Zn), ωB97M-V is off by a mean of 0.16 eV (1.6%), which passes the limit of 3% that was set beforehand, as do its trends. It had no case like this one, so this counts as unchecked.", "On 16 measured thresholds of dissociative ionisation (of halomethanes, three hydrides and three carbonyls), ωB97M-V is off by a mean of 0.25 eV (2.1%), which passes the limit of 3% that was set beforehand, as do its trends. It had no case like this one, so this counts as unchecked.", "Vertical affinities and the other thresholds have no check of their own."], "check_of_the_search": "120 of these molecules, of up to 25 atoms, were drawn at random and calculated again from other starts, with twice the search. Of 63 main-group ones, 59 kept their ionisation energies and adiabatic affinity within 0.05 eV (about 0.5% of an ionisation energy), and in 1 a value changed by over 0.2 eV or only one search found the ion. Of 57 with a transition metal, 54 kept their ionisation energies and adiabatic affinity within 0.05 eV (about 0.5% of an ionisation energy), and in none a value changed by over 0.2 eV or only one search found the ion.", "check_in_a_second_code": "Psi4 1.11 repeated ωB97M-V's single points for 56 small molecules drawn at random, from its own first guess and with no search for the electronic state. Of 99 adiabatic ionisation energies and affinities, 88 agree within 0.02 eV (about 0.2% of an ionisation energy, or 1% of an affinity), and 9 differ by over 0.1 eV. In 8 of those Psi4's total energies are the higher, as they would be if it stopped in a higher state. The median difference is 0.3 meV. ", "ionisation": {"vertical_ionisation_energy": {"eV": {"ωB97M-V": 8.07, "PBE0-D3(BJ)": 7.85, "r²SCAN-D4": 7.75, "B2GP-PLYP-D3(BJ)": 8.03, "CCSD(T)": 8.13}, "agreement": "They agree on its sign, and span 0.38 eV (5% of ωB97M-V's).", "of_which_eV": {"spin–orbit": 0.0}}, "adiabatic_ionisation_energy": {"eV": {"ωB97M-V": 7.68, "PBE0-D3(BJ)": 7.5, "r²SCAN-D4": 7.4, "B2GP-PLYP-D3(BJ)": 7.63, "CCSD(T)": 7.73}, "agreement": "They agree on its sign, and span 0.33 eV (4% of ωB97M-V's).", "of_which_eV": {"zero-point": -0.01, "spin–orbit": 0.0}}, "the_ion's_relaxation_from_the_neutral's_structure_in_ωB97M-V_eV": -0.38, "the_orbital_that_is_emptied_in_ωB97M-V": {"percent_on": {"N 2p": 69, "C 2p": 15, "H 1s": 11}, "rms_radius_Å": 1.7, "without_that_electron_it_is_a": "doublet"}}, "attachment": {"notes": ["At the neutral's structure, SiH3(NiPr2)⁻ isn't bound in these calculations, so no vertical affinity is given.", "No form of SiH3(NiPr2)⁻ was found that holds its electron and lies less than 1 eV above SiH3(NiPr2), in ωB97X-D3(BJ) and without zero-point energy."]}, "breaking": {"a_threshold_is": "The least energy that an electron has to bring, for two parts at rest in their lowest forms. An ion can appear later than that, since no barrier or rate of breaking is calculated, and attachment happens only at the molecule's resonances, which aren't calculated either. A negative threshold means that the step gives out energy. To break a bond into neutrals or an ion pair, an electron usually has to excite the molecule first, which can take several eV more than the energy given. Only the breaks that are listed were calculated, and another, such as one within a ligand or the loss of H2 or HX, may need less.", "breaks": [{"parts": [{"species": "SiH2(NiPr2)", "name": "(diisopropylamido)dihydridosilicon", "spins": {"SiH2(NiPr2)": "doublet", "SiH2(NiPr2)⁺": "singlet", "SiH2(NiPr2)⁻": "singlet"}, "in_ωB97M-V_eV": {"adiabatic ionisation energy": 5.92, "adiabatic electron affinity": 1.17}}, {"species": "H", "name": "hydrogen atom", "spins": {"H": "doublet", "H⁺": "singlet", "H⁻": "singlet"}, "in_ωB97M-V_eV": {"adiabatic ionisation energy": 13.45, "adiabatic electron affinity": 0.76}}], "thresholds": [{"bond dissociation energy at 0 K": "SiH3(NiPr2) → SiH2(NiPr2) + H", "eV": {"ωB97M-V": 3.8, "PBE0-D3(BJ)": 3.55, "r²SCAN-D4": 3.56, "B2GP-PLYP-D3(BJ)": 3.68, "CCSD(T)": 3.78}, "agreement": "They agree on its sign, and span 0.25 eV (7% of ωB97M-V's).", "of_which_eV": {"zero-point": -0.26, "spin–orbit": 0.0}}, {"dissociative ionisation": "e⁻ + SiH3(NiPr2) → SiH2(NiPr2)⁺ + H + 2 e⁻", "eV": {"ωB97M-V": 9.71, "PBE0-D3(BJ)": 9.64, "r²SCAN-D4": 9.67, "B2GP-PLYP-D3(BJ)": 9.58, "CCSD(T)": 9.74}, "agreement": "They agree on its sign, and span 0.16 eV (2% of ωB97M-V's).", "of_which_eV": {"zero-point": -0.21, "spin–orbit": 0.0}, "dissociation_energy_of_SiH3(NiPr2)⁺_into_these_in_ωB97M-V_eV": 2.04}, {"dissociative ionisation": "e⁻ + SiH3(NiPr2) → SiH2(NiPr2) + H⁺ + 2 e⁻", "eV": {"ωB97M-V": 17.25, "PBE0-D3(BJ)": 17.19, "r²SCAN-D4": 17.16, "B2GP-PLYP-D3(BJ)": 17.26, "CCSD(T)": 17.38}, "agreement": "They agree on its sign, and span 0.22 eV (1% of ωB97M-V's).", "of_which_eV": {"zero-point": -0.26, "spin–orbit": 0.0}, "dissociation_energy_of_SiH3(NiPr2)⁺_into_these_in_ωB97M-V_eV": 9.57}, {"dissociative attachment": "e⁻ + SiH3(NiPr2) → SiH2(NiPr2)⁻ + H", "eV": {"ωB97M-V": 2.63, "PBE0-D3(BJ)": 2.56, "r²SCAN-D4": 2.6, "B2GP-PLYP-D3(BJ)": 2.71, "CCSD(T)": 2.65}, "agreement": "They agree on its sign, and span 0.15 eV (6% of ωB97M-V's).", "of_which_eV": {"zero-point": -0.34, "spin–orbit": 0.0}}, {"dissociative attachment": "e⁻ + SiH3(NiPr2) → SiH2(NiPr2) + H⁻", "eV": {"ωB97M-V": 3.03, "PBE0-D3(BJ)": 2.97, "r²SCAN-D4": 2.88, "B2GP-PLYP-D3(BJ)": 3.17, "CCSD(T)": 3.06}, "agreement": "They agree on its sign, and span 0.29 eV (10% of ωB97M-V's).", "of_which_eV": {"zero-point": -0.26, "spin–orbit": 0.0}}, {"ion pair": "e⁻ + SiH3(NiPr2) → SiH2(NiPr2)⁺ + H⁻ + e⁻", "eV": {"ωB97M-V": 8.95, "PBE0-D3(BJ)": 9.05, "r²SCAN-D4": 9.0, "B2GP-PLYP-D3(BJ)": 9.08, "CCSD(T)": 9.02}, "agreement": "They agree on its sign, and span 0.13 eV (1% of ωB97M-V's).", "of_which_eV": {"zero-point": -0.21, "spin–orbit": 0.0}}]}, {"parts": [{"species": "SiH3", "name": "silyl radical", "spins": {"SiH3": "doublet", "SiH3⁺": "singlet", "SiH3⁻": "singlet"}, "in_ωB97M-V_eV": {"adiabatic ionisation energy": 7.97, "adiabatic electron affinity": 1.45}}, {"species": "NiPr2", "name": "diisopropylaminyl radical", "spins": {"NiPr2": "doublet", "NiPr2⁺": "singlet", "NiPr2⁻": "singlet"}, "in_ωB97M-V_eV": {"adiabatic ionisation energy, to NiPr2⁺ (rearranged)": 4.59, "adiabatic electron affinity": 0.74}, "notes": ["NiPr2⁺ has 1 stretched or broken C–H bond (1.97 Å) and 1 new N–H contact at a bonding distance (1.02 Å).", "In the search's def2-SVP, the lowest form with the neutral's bonds is a triplet 3.8 eV higher, which may not be a minimum."]}], "thresholds": [{"bond dissociation energy at 0 K": "SiH3(NiPr2) → SiH3 + NiPr2", "eV": {"ωB97M-V": 3.79, "PBE0-D3(BJ)": 3.54, "r²SCAN-D4": 3.36, "B2GP-PLYP-D3(BJ)": 3.73, "CCSD(T)": 3.76}, "agreement": "They agree on its sign, and span 0.43 eV (11% of ωB97M-V's).", "of_which_eV": {"zero-point": -0.21, "spin–orbit": 0.0}}, {"dissociative ionisation": "e⁻ + SiH3(NiPr2) → SiH3⁺ + NiPr2 + 2 e⁻", "eV": {"ωB97M-V": 11.76, "PBE0-D3(BJ)": 11.76, "r²SCAN-D4": 11.7, "B2GP-PLYP-D3(BJ)": 11.75, "CCSD(T)": 11.85}, "agreement": "They agree on its sign, and span 0.15 eV (1% of ωB97M-V's).", "of_which_eV": {"zero-point": -0.19, "spin–orbit": 0.0}, "dissociation_energy_of_SiH3(NiPr2)⁺_into_these_in_ωB97M-V_eV": 4.09}, {"dissociative ionisation": "e⁻ + SiH3(NiPr2) → SiH3 + NiPr2⁺ (rearranged) + 2 e⁻", "eV": {"ωB97M-V": 8.38, "PBE0-D3(BJ)": 8.18, "r²SCAN-D4": 8.11, "B2GP-PLYP-D3(BJ)": 8.32, "CCSD(T)": 8.43}, "agreement": "They agree on its sign, and span 0.32 eV (4% of ωB97M-V's).", "of_which_eV": {"zero-point": -0.13, "spin–orbit": 0.0}, "dissociation_energy_of_SiH3(NiPr2)⁺_into_these_in_ωB97M-V_eV": 0.71}, {"dissociative attachment": "e⁻ + SiH3(NiPr2) → SiH3⁻ + NiPr2", "eV": {"ωB97M-V": 2.34, "PBE0-D3(BJ)": 2.23, "r²SCAN-D4": 2.09, "B2GP-PLYP-D3(BJ)": 2.49, "CCSD(T)": 2.38}, "agreement": "They agree on its sign, and span 0.40 eV (17% of ωB97M-V's).", "of_which_eV": {"zero-point": -0.26, "spin–orbit": 0.0}}, {"dissociative attachment": "e⁻ + SiH3(NiPr2) → SiH3 + NiPr2⁻", "eV": {"ωB97M-V": 3.05, "PBE0-D3(BJ)": 2.91, "r²SCAN-D4": 2.71, "B2GP-PLYP-D3(BJ)": 2.99, "CCSD(T)": 2.94}, "agreement": "They agree on its sign, and span 0.34 eV (11% of ωB97M-V's).", "of_which_eV": {"zero-point": -0.31, "spin–orbit": 0.0}}, {"ion pair": "e⁻ + SiH3(NiPr2) → SiH3⁻ + NiPr2⁺ (rearranged) + e⁻", "eV": {"ωB97M-V": 6.93, "PBE0-D3(BJ)": 6.87, "r²SCAN-D4": 6.84, "B2GP-PLYP-D3(BJ)": 7.07, "CCSD(T)": 7.06}, "agreement": "They agree on its sign, and span 0.23 eV (3% of ωB97M-V's).", "of_which_eV": {"zero-point": -0.18, "spin–orbit": 0.0}}]}], "notes": ["In ωB97M-V the lowest dissociative ionisation here is e⁻ + SiH3(NiPr2) → SiH3 + NiPr2⁺ (rearranged) + 2 e⁻, at 8.38 eV. It's the lowest in the other methods too.", "Of the thresholds given, the lowest whose ion keeps its own bonds is e⁻ + SiH3(NiPr2) → SiH2(NiPr2)⁺ + H + 2 e⁻, at 9.71 eV.", "In ωB97M-V the lowest dissociative attachment here is e⁻ + SiH3(NiPr2) → SiH3⁻ + NiPr2, at 2.34 eV. It's the lowest in the other methods too."]}, "structures": [{"species": "SiH3(NiPr2)", "spin": "singlet", "in_ωB97X-D3(BJ)": {"parts": [{"part": "Si", "count": 1, "Hirshfeld_charge_e": 0.32}, {"part": "H", "count": 2, "distances_Å": {"Si–H": 1.496}, "Hirshfeld_charge_e": -0.1}, {"part": "H", "count": 1, "distances_Å": {"Si–H": 1.486}, "Hirshfeld_charge_e": -0.08}, {"part": "NiPr2", "count": 1, "distances_Å": {"Si–N": 1.716}, "Hirshfeld_charge_e": -0.06}], "angles_degrees": {"H–Si–H": [107, 110], "H–Si–N": [108, 110, 115]}, "zero_point_energy_eV": 6.045, "atoms_Å": "Si 0.000 0.000 0.000; H -0.593 -0.767 -1.139; H -0.482 1.402 -0.126; H -0.534 -0.605 1.248; C 2.006 -2.440 0.238; C 2.493 -1.054 0.672; C 2.511 -0.913 2.197; N 1.715 0.023 0.045; C 2.427 0.939 -0.855; C 3.505 1.741 -0.119; C 2.986 0.233 -2.096; H 0.972 -2.621 0.577; H 2.026 -2.535 -0.859; H 2.636 -3.235 0.669; H 3.531 -0.952 0.319; H 1.494 -1.005 2.609; H 2.906 0.073 2.486; H 3.139 -1.692 2.661; H 1.672 1.665 -1.206; H 4.307 1.087 0.260; H 3.068 2.277 0.737; H 3.970 2.477 -0.794; H 2.185 -0.299 -2.633; H 3.443 0.958 -2.788; H 3.762 -0.501 -1.826"}}, {"species": "SiH3(NiPr2)⁺", "spin": "doublet", "⟨S²⟩_in_ωB97M-V": 0.75, "starts_relaxed": {"by the learned potential": 28, "by DFT": 3}, "in_ωB97X-D3(BJ)": {"parts": [{"part": "Si", "count": 1, "Hirshfeld_charge_e": 0.44, "Hirshfeld_spin": 0.04}, {"part": "H", "count": 3, "distances_Å": {"Si–H": 1.477}, "Hirshfeld_charge_e": -0.03, "Hirshfeld_spin": 0.02}, {"part": "NiPr2", "count": 1, "distances_Å": {"Si–N": 1.825}, "Hirshfeld_charge_e": 0.66, "Hirshfeld_spin": 0.92}], "angles_degrees": {"H–Si–H": [113, 114], "H–Si–N": [103, 109]}, "zero_point_energy_eV": 6.038, "atoms_Å": "Si 0.000 0.000 0.000; H -0.471 -0.178 -1.388; H -0.133 1.390 0.481; H -0.506 -1.011 0.940; C 2.101 -2.607 0.127; C 2.582 -1.212 0.554; C 2.448 -0.976 2.066; N 1.806 -0.202 -0.157; C 2.474 0.733 -1.066; C 3.469 1.605 -0.287; C 3.121 -0.033 -2.229; H 1.058 -2.789 0.426; H 2.196 -2.749 -0.959; H 2.730 -3.358 0.628; H 3.633 -1.087 0.261; H 1.414 -1.119 2.412; H 2.787 0.032 2.346; H 3.081 -1.709 2.588; H 1.683 1.383 -1.473; H 4.309 1.016 0.110; H 2.975 2.135 0.541; H 3.879 2.356 -0.977; H 2.384 -0.651 -2.762; H 3.528 0.702 -2.938; H 3.950 -0.671 -1.889"}}], "run_times": ["ωB97X-D3(BJ) relaxations of a neutral species, with its vibrations, and its single points in four functionals and with spin–orbit coupling, and its ions at that structure, its Hartree–Fock orbitals and its dipole in small fields, in PySCF, 3 runs (21 to 25 atoms): 1,090 to 1,342 s each on 8 vCPUs (AMD EPYC).", "CCSD(T) in a quadruple-zeta basis, in PySCF, 9 runs (24 to 25 atoms): 642 to 7,219 s each on 32 vCPUs (AMD EPYC, Intel Xeon).", "search over the ions' shapes, conformers and spins, with the learned potential OrbMol-v2, 4 runs (4 to 25 atoms): 14 to 314 s each on 4 vCPUs (AMD EPYC).", "ωB97X-D3(BJ) relaxations of a cation, with its vibrations, and its single points in four functionals and with spin–orbit coupling, in PySCF, 3 runs (21 to 25 atoms): 900 to 1,182 s each on 8 vCPUs (AMD EPYC, Intel Xeon).", "ωB97X-D3(BJ) relaxations of an anion, in PySCF (25 atoms): 327 s on 8 vCPUs (AMD EPYC).", "ωB97X-D3(BJ) relaxations of an anion, with its vibrations, and its single points in four functionals and with spin–orbit coupling, in PySCF, 2 runs (21 to 24 atoms): 511 to 906 s each on 8 vCPUs (AMD EPYC).", "ωB97X-D3(BJ) relaxations of a neutral species, with its vibrations, and its single points in four functionals and with spin–orbit coupling, and its ions at that structure, its Hartree–Fock orbitals and its dipole in small fields, in PySCF, 2 runs (1 to 4 atoms): 6 to 38 s each on 4 vCPUs (AMD EPYC, Intel Xeon).", "CCSD(T) in a quadruple-zeta basis, in PySCF, 6 runs (1 to 4 atoms): 4 to 25 s each on 4 vCPUs (AMD EPYC).", "ωB97X-D3(BJ) relaxations of a cation, with its vibrations, and its single points in four functionals and with spin–orbit coupling, in PySCF, 2 runs (1 to 4 atoms): 4 to 35 s each on 4 vCPUs (AMD EPYC).", "ωB97X-D3(BJ) relaxations of an anion, with its vibrations, and its single points in four functionals and with spin–orbit coupling, in PySCF, 2 runs (1 to 4 atoms): 4 to 55 s each on 4 vCPUs (AMD EPYC).", "CCSD(T) in a quadruple-zeta basis, in PySCF, 6 runs (21 atoms): 470 to 5,085 s each on 16 vCPUs (AMD EPYC)."]}